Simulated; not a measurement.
{"material": "I4₁/a CaZnF₄(001) on R-3c InF₃(10-14)", "family": "junctions of semiconductors and insulators", "design": {"substrate": "InF3", "film": "CaZnF4", "fit": 1}, "method": "One abrupt interface between two stoichiometric slabs in vacuum, at 0 K, with the film strained to the substrate. Indices are on the axes of each space group's standard setting. Each crystal was relaxed beforehand in r²SCAN+rVV10 in VASP. The learned potential PET-MAD ranked its faces and endings, and with D3 chose the arrangement, and but for magnetic metals and some other magnets set the film's thinning and inner displacements and each slab's far face, which DFT holds as they are. r²SCAN+rVV10 in our DFT code (PAW, 480 eV, dipole correction) relaxed up to 6 Å on each side of the interface, and the same atoms of each slab alone, for up to three pairs of endings. The values are those of the pair with the highest work of separation less the cost of its two cuts, which is the potential's less what the bare slabs gain in DFT. Band edges are those of the unstrained bulk crystals in HSE06, plus any spin–orbit shift from r²SCAN in VASP, lined up by the atoms' potentials in each slab's middle, and followed to the interface along any field there.", "check_against_measurements": {"summary": "The valence offsets were compared with published measurements on 103 pairs, whatever face was measured, and the conduction offsets on 40, many of them derived from measured gaps. They were 0.91 and 0.93 eV off (root mean square). Half of the valence offsets were within 0.38 eV, but 19 missed by over 1 eV, and the worst by 3.9 eV. Sorted afterwards, those with a face that is said to be made neutral by a partly filled plane, or with a warning of a field, did no better than predicting no change, and those with a gap of over 6 eV were about 1.2 eV off. The work and the dipole are unchecked. About a fifth of the library was added after this comparison: most of its magnets, ordered alloys and semimetals, every crystal of over 24 atoms, and those with Pr, Nd or a noble gas.", "properties": {"valence offset": {"bar": "missed, with a mean error in a change of 0.92 eV, against a bar of 0.35 and 1.76 for predicting no change", "least_change_taken_as_resolved": "0.95 eV"}, "conduction offset": {"bar": "missed, with a mean error in a change of 0.70 eV, against a bar of 0.35 and 1.42 for predicting no change", "least_change_taken_as_resolved": "0.95 eV"}}}, "known_limit": "Our DFT code often warns that a k-mesh, which is shifted off Γ, lacks the crystal's symmetry. For 107 bulk crystals with that warning, the HSE06 gaps were within 0.1 eV of VASP's. Its effect on the slabs is untested.", "warnings": ["Nothing tests how far the two crystals would react in time, or whether this interface could be grown. Other faces, endings or oxygen contents can give very different values."], "caution": "Some of these results are doubtful; see the notes after them.", "substrate": {"formula": "InF3", "space_group": "R-3c", "lattice_lengths_A": [5.083, 5.083, 14.821], "face": "(10-14)", "cells_in_the_ending": 1, "outer_planes_before_relaxing": "F₂, In₂F₂ at 1.0 Å, F₂ at 1.9 Å, F₂ at 2.8 Å", "on_the_relaxed_bare_face": "each element's outermost atom lies at a depth of 0.0 Å for F and 1.5 Å for In", "hse06_gap_eV": 6.44, "r2scan_rvv10_gap_without_spin_orbit_coupling_eV": 5.04, "spin_orbit_coupling_included": true, "bare_ionisation_energy_eV": 12.09, "bare_electron_affinity_eV": 5.65}, "film": {"formula": "CaZnF4", "space_group": "I4_1/a", "lattice_lengths_A": [5.239, 5.239, 10.921], "face": "(001)", "cells_in_the_ending": 1, "outer_planes_before_relaxing": "F₂, CaZn at 1.0 Å, F₂ at 2.0 Å, F₂ at 2.7 Å", "on_the_relaxed_bare_face": "each element's outermost atom lies at a depth of 0.0 Å for F, 0.9 Å for Zn and 1.0 Å for Ca", "note": "The lattice lengths are the unstrained crystal's, and the bare levels the strained film's.", "hse06_gap_eV": 7.82, "r2scan_rvv10_gap_without_spin_orbit_coupling_eV": 6.02, "spin_orbit_coupling_included": true, "bare_ionisation_energy_eV": 10.54, "bare_electron_affinity_eV": 2.71}, "fit": "3 cells of CaZnF₄(001) on 2 of InF₃(10-14), with [100] along [1-210], in 78.0 Å² and 238 atoms; the film is strained by −2.4% and −3.0% in the plane and +2.5% along its normal", "values": {"valence_offset_eV": -0.24, "conduction_offset_eV": 1.15, "work_of_separation_J_per_m2": 1.36, "shortest_distance_across_A": 2.1, "interface_dipole_eV": -1.79, "alignment": "straddling (type I), with the lower conduction edge in InF₃ and the higher valence edge in InF₃"}, "standard_errors": {}, "definitions": {"valence_offset_eV": "The film's valence edge less the substrate's.", "conduction_offset_eV": "The film's conduction edge less the substrate's.", "work_of_separation_J_per_m2": "The energy to part the interface into two relaxed slabs, with the film still strained.", "shortest_distance_across_A": "The shortest distance between an atom of the substrate and one of the film.", "interface_dipole_eV": "How far joining raises the film's levels against the substrate's, from where a common vacuum level puts them."}, "search": ["the learned potential PET-MAD, with D3's dispersion, relaxed 32 placings, and has a work of separation of 1.31 J/m² for this one", "InF₃ ends, before relaxing and in one cell of its face, in F₂, In₂F₂ at 1.0 Å, F₂ at 1.9 Å, F₂ at 2.8 Å", "CaZnF₄ ends, before relaxing and in one cell of its face, in F₂, CaZn at 1.0 Å, F₂ at 2.0 Å, F₂ at 2.7 Å"], "other_endings": [], "bonding": "shortest distance across 2.10 Å (F–In, the film's atom first); contacts within 1.17 times their covalent radii and 0.7 Å of both atoms' shortest: F–In 6.4 per nm² at 2.10–2.33 Å, Ca–F 5.1 per nm² at 2.16–2.35 Å", "structure": {"cell_A": [[5.083, 0.0, 0.0], [0.0, 15.343, 0.0], [0.0, 0.0, 53.76]], "symbols": "F F In In F F F F F F In In F F F F F F In In F F F F F F In In F F F F F F In In F F F F F F In In F F F F F F In In F F F F F F In In F F F F F F In In F F F F F F In In F F F F F F In In F F F F F F In In F F F F F F In In F F F F F F In In F F F F F F Ca Zn F F F F Ca Zn F F F F Ca Zn F F F F Ca Zn F F F F Ca Zn F F F F Ca Zn F F F F Ca Zn F F F F Ca Zn F F F F Ca Zn F F F F Ca Zn F F F F Ca Zn F F F F Ca Zn F F F F Ca Zn F F F F Ca Zn F F F F Ca Zn F F F F Ca Zn F F F F Ca Zn F F F F Ca Zn F F F F Ca Zn F F F F Ca Zn F F F F Ca Zn F F", "substrate_atoms": 112, "positions_from_the_learned_potential_A": [[1.12, 3.41, 7.24], [3.95, 7.29, 7.28], [5.02, 6.64, 8.76], [0.07, 2.79, 8.75], [0.83, 0.86, 8.88], [4.27, 4.7, 8.85], [3.44, 2.08, 9.67], [1.65, 5.92, 9.67], [4.16, 6.97, 10.62], [0.93, 3.14, 10.6], [2.57, 2.33, 11.57], [2.51, 6.17, 11.57], [3.33, 4.26, 11.59], [1.75, 0.43, 11.6], [0.84, 5.42, 12.52], [4.25, 1.59, 12.52], [1.67, 2.64, 13.43], [3.41, 6.48, 13.43], [0.0, 5.71, 14.4], [0.0, 1.87, 14.4], [0.81, 7.63, 14.4], [4.28, 3.79, 14.4], [3.41, 1.11, 15.37], [1.67, 4.94, 15.37], [4.21, 6.01, 16.26], [0.87, 2.17, 16.26], [2.54, 1.4, 17.23], [2.54, 5.24, 17.23], [3.35, 3.32, 17.23], [1.74, 7.16, 17.23], [0.87, 4.47, 18.2], [4.21, 0.64, 18.2], [1.67, 1.7, 19.1], [3.41, 5.54, 19.1], [0.0, 4.77, 20.07], [0.0, 0.94, 20.07], [0.81, 6.69, 20.07], [4.28, 2.85, 20.07], [3.41, 0.17, 21.04], [1.67, 4.0, 21.04], [4.22, 5.05, 21.94], [0.88, 1.19, 21.95], [2.6, 0.48, 22.9], [2.56, 4.29, 22.94], [3.37, 2.39, 22.81], [1.75, 6.21, 22.85], [1.0, 3.48, 24.05], [4.16, 7.46, 23.78], [1.83, 0.78, 24.8], [3.48, 4.56, 24.81], [0.07, 3.88, 25.9], [0.12, 0.22, 25.74], [0.74, 5.8, 25.43], [4.2, 2.0, 25.53], [3.47, 6.79, 26.74], [1.23, 2.45, 26.92], [1.12, 11.08, 7.24], [3.95, 14.97, 7.28], [5.02, 14.31, 8.76], [0.07, 10.46, 8.75], [0.83, 8.53, 8.88], [4.27, 12.37, 8.85], [3.44, 9.76, 9.67], [1.65, 13.59, 9.67], [4.16, 14.64, 10.62], [0.93, 10.81, 10.6], [2.57, 10.0, 11.57], [2.51, 13.84, 11.57], [3.33, 11.93, 11.59], [1.75, 8.1, 11.6], [0.84, 13.09, 12.52], [4.25, 9.26, 12.52], [1.67, 10.31, 13.43], [3.41, 14.15, 13.43], [0.0, 13.38, 14.4], [0.0, 9.54, 14.4], [0.81, 15.3, 14.4], [4.28, 11.46, 14.4], [3.41, 8.78, 15.37], [1.67, 12.61, 15.37], [4.21, 13.68, 16.26], [0.87, 9.84, 16.26], [2.54, 9.08, 17.23], [2.54, 12.91, 17.23], [3.35, 10.99, 17.23], [1.74, 14.83, 17.23], [0.87, 12.14, 18.2], [4.21, 8.31, 18.2], [1.67, 9.38, 19.1], [3.41, 13.21, 19.1], [0.0, 12.44, 20.07], [0.0, 8.61, 20.07], [0.81, 14.36, 20.07], [4.28, 10.53, 20.07], [3.41, 7.84, 21.04], [1.67, 11.68, 21.04], [4.22, 12.72, 21.95], [0.82, 8.97, 21.93], [2.46, 8.14, 22.86], [2.53, 11.99, 22.89], [3.28, 10.06, 22.96], [1.79, 13.91, 22.91], [0.83, 11.26, 23.87], [4.24, 15.07, 23.95], [1.61, 8.44, 24.76], [3.3, 12.25, 24.81], [5.05, 11.65, 25.7], [4.96, 7.68, 25.64], [0.74, 13.57, 25.65], [4.34, 9.68, 25.9], [3.73, 15.14, 27.18], [1.47, 11.07, 26.94], [1.48, 2.65, 46.52], [3.63, 5.19, 46.51], [0.01, 3.92, 45.44], [2.55, 6.47, 45.66], [1.25, 5.56, 44.55], [3.86, 2.26, 44.57], [3.89, 4.81, 43.67], [1.22, 3.02, 43.68], [0.01, 6.48, 42.73], [2.55, 3.92, 42.65], [3.5, 2.59, 41.67], [1.61, 5.26, 41.67], [4.15, 5.23, 40.94], [0.96, 2.61, 40.94], [2.55, 6.48, 39.89], [0.01, 3.92, 39.91], [3.79, 2.99, 38.85], [1.32, 4.84, 38.86], [1.32, 2.29, 38.13], [3.79, 5.54, 38.13], [2.55, 3.92, 37.1], [0.01, 6.47, 37.08], [0.95, 5.17, 36.05], [4.15, 2.67, 36.05], [1.61, 2.67, 35.34], [3.5, 5.17, 35.34], [0.01, 3.92, 34.29], [2.55, 6.48, 34.31], [1.25, 5.55, 33.25], [3.86, 2.29, 33.26], [3.84, 4.82, 32.45], [1.27, 3.0, 32.54], [5.08, 6.52, 31.57], [2.5, 3.9, 31.38], [3.82, 2.89, 30.34], [1.58, 5.34, 30.45], [4.12, 5.62, 29.64], [1.29, 2.79, 29.84], [2.34, 6.71, 28.61], [0.03, 4.05, 29.11], [3.89, 3.49, 27.66], [1.07, 4.96, 27.75], [1.48, 12.88, 46.52], [3.63, 0.07, 46.51], [0.01, 14.14, 45.44], [2.55, 1.36, 45.66], [1.25, 0.44, 44.55], [3.86, 12.49, 44.57], [3.89, 15.03, 43.67], [1.22, 13.25, 43.68], [0.01, 1.36, 42.73], [2.55, 14.15, 42.65], [3.5, 12.81, 41.67], [1.61, 0.14, 41.67], [4.15, 0.12, 40.94], [0.96, 12.84, 40.94], [2.55, 1.36, 39.89], [0.01, 14.15, 39.91], [3.79, 13.22, 38.85], [1.32, 15.07, 38.86], [1.32, 12.52, 38.13], [3.79, 0.43, 38.13], [2.55, 14.15, 37.1], [0.01, 1.36, 37.08], [0.95, 0.06, 36.05], [4.15, 12.9, 36.05], [1.61, 12.9, 35.34], [3.5, 0.06, 35.34], [0.01, 14.15, 34.29], [2.55, 1.36, 34.31], [1.25, 0.43, 33.25], [3.86, 12.52, 33.26], [3.89, 15.01, 32.43], [1.32, 13.28, 32.46], [0.05, 1.35, 31.48], [2.54, 14.18, 31.26], [3.71, 13.03, 30.22], [1.8, 0.37, 30.43], [4.26, 0.29, 29.65], [1.19, 13.07, 29.62], [2.64, 1.5, 28.4], [4.9, 14.09, 28.62], [4.22, 12.5, 27.54], [1.13, 15.25, 27.65], [1.48, 7.76, 46.52], [3.63, 10.3, 46.51], [0.01, 9.03, 45.44], [2.55, 11.59, 45.66], [1.25, 10.67, 44.55], [3.86, 7.37, 44.57], [3.89, 9.92, 43.67], [1.22, 8.13, 43.68], [0.01, 11.59, 42.73], [2.55, 9.03, 42.65], [3.5, 7.7, 41.67], [1.61, 10.37, 41.67], [4.15, 10.34, 40.94], [0.96, 7.73, 40.94], [2.55, 11.59, 39.89], [0.01, 9.03, 39.91], [3.79, 8.1, 38.85], [1.32, 9.96, 38.86], [1.32, 7.4, 38.13], [3.79, 10.66, 38.13], [2.55, 9.03, 37.1], [0.01, 11.59, 37.08], [0.95, 10.28, 36.05], [4.15, 7.79, 36.05], [1.61, 7.79, 35.34], [3.5, 10.28, 35.34], [0.01, 9.03, 34.29], [2.55, 11.59, 34.31], [1.25, 10.66, 33.25], [3.86, 7.4, 33.26], [3.99, 9.93, 32.45], [1.32, 8.05, 32.71], [0.07, 11.69, 31.48], [2.46, 9.07, 31.59], [3.62, 7.92, 30.52], [2.03, 10.72, 30.75], [4.75, 10.67, 29.52], [1.08, 8.04, 30.14], [2.63, 11.4, 28.72], [4.76, 8.84, 29.0], [2.97, 9.08, 28.36], [0.66, 7.91, 27.59]], "relaxed_positions_A": [[1.12, 3.41, 7.24], [3.95, 7.29, 7.28], [5.02, 6.64, 8.76], [0.07, 2.79, 8.75], [0.83, 0.86, 8.88], [4.27, 4.7, 8.85], [3.44, 2.08, 9.67], [1.65, 5.92, 9.67], [4.16, 6.97, 10.62], [0.93, 3.14, 10.6], [2.57, 2.33, 11.57], [2.51, 6.17, 11.57], [3.33, 4.26, 11.59], [1.75, 0.43, 11.6], [0.84, 5.42, 12.52], [4.25, 1.59, 12.52], [1.67, 2.64, 13.43], [3.41, 6.48, 13.43], [0.0, 5.71, 14.4], [0.0, 1.87, 14.4], [0.81, 7.63, 14.4], [4.28, 3.79, 14.4], [3.41, 1.11, 15.37], [1.67, 4.94, 15.37], [4.21, 6.01, 16.26], [0.87, 2.17, 16.26], [2.54, 1.4, 17.23], [2.54, 5.24, 17.23], [3.35, 3.32, 17.23], [1.74, 7.16, 17.23], [0.87, 4.47, 18.2], [4.21, 0.64, 18.2], [1.67, 1.7, 19.1], [3.41, 5.54, 19.1], [0.0, 4.77, 20.07], [0.0, 0.94, 20.07], [0.81, 6.69, 20.07], [4.28, 2.85, 20.07], [3.41, 0.17, 21.04], [1.67, 4.0, 21.04], [4.21, 5.05, 21.94], [0.89, 1.18, 21.93], [2.61, 0.49, 22.9], [2.55, 4.3, 22.94], [3.37, 2.4, 22.79], [1.75, 6.21, 22.84], [1.0, 3.49, 24.05], [4.17, 7.46, 23.76], [1.83, 0.77, 24.78], [3.48, 4.56, 24.81], [0.07, 3.88, 25.91], [0.12, 0.25, 25.76], [0.73, 5.81, 25.41], [4.19, 2.02, 25.49], [3.47, 6.75, 26.7], [1.23, 2.4, 26.87], [1.12, 11.08, 7.24], [3.95, 14.97, 7.28], [5.02, 14.31, 8.76], [0.07, 10.46, 8.75], [0.83, 8.53, 8.88], [4.27, 12.37, 8.85], [3.44, 9.76, 9.67], [1.65, 13.59, 9.67], [4.16, 14.64, 10.62], [0.93, 10.81, 10.6], [2.57, 10.0, 11.57], [2.51, 13.84, 11.57], [3.33, 11.93, 11.59], [1.75, 8.1, 11.6], [0.84, 13.09, 12.52], [4.25, 9.26, 12.52], [1.67, 10.31, 13.43], [3.41, 14.15, 13.43], [0.0, 13.38, 14.4], [0.0, 9.54, 14.4], [0.81, 15.3, 14.4], [4.28, 11.46, 14.4], [3.41, 8.78, 15.37], [1.67, 12.61, 15.37], [4.21, 13.68, 16.26], [0.87, 9.84, 16.26], [2.54, 9.08, 17.23], [2.54, 12.91, 17.23], [3.35, 10.99, 17.23], [1.74, 14.83, 17.23], [0.87, 12.14, 18.2], [4.21, 8.31, 18.2], [1.67, 9.38, 19.1], [3.41, 13.21, 19.1], [0.0, 12.44, 20.07], [0.0, 8.61, 20.07], [0.81, 14.36, 20.07], [4.28, 10.53, 20.07], [3.41, 7.84, 21.04], [1.67, 11.68, 21.04], [4.22, 12.71, 21.94], [0.82, 8.97, 21.93], [2.46, 8.15, 22.86], [2.52, 11.99, 22.89], [3.27, 10.06, 22.94], [1.79, 13.92, 22.89], [0.83, 11.27, 23.87], [4.25, 15.09, 23.95], [1.61, 8.43, 24.75], [3.31, 12.26, 24.8], [5.05, 11.66, 25.71], [4.95, 7.68, 25.63], [0.72, 13.59, 25.62], [4.34, 9.69, 25.86], [3.72, 15.15, 27.16], [1.46, 11.05, 26.93], [1.49, 2.66, 46.49], [3.64, 5.2, 46.49], [0.02, 3.93, 45.42], [2.56, 6.48, 45.64], [1.26, 5.57, 44.53], [3.87, 2.27, 44.54], [3.9, 4.82, 43.65], [1.23, 3.03, 43.65], [0.02, 6.49, 42.71], [2.56, 3.93, 42.63], [3.5, 2.6, 41.64], [1.62, 5.27, 41.64], [4.16, 5.24, 40.91], [0.96, 2.63, 40.91], [2.56, 6.49, 39.86], [0.02, 3.93, 39.88], [3.8, 3.0, 38.83], [1.33, 4.86, 38.83], [1.33, 2.3, 38.1], [3.8, 5.55, 38.11], [2.56, 3.93, 37.07], [0.02, 6.49, 37.06], [0.96, 5.18, 36.02], [4.16, 2.68, 36.02], [1.62, 2.68, 35.31], [3.5, 5.18, 35.32], [0.02, 3.93, 34.27], [2.56, 6.49, 34.28], [1.26, 5.56, 33.23], [3.87, 2.3, 33.24], [3.84, 4.84, 32.44], [1.27, 3.01, 32.51], [5.09, 6.52, 31.56], [2.51, 3.92, 31.38], [3.81, 2.9, 30.35], [1.55, 5.31, 30.42], [4.1, 5.62, 29.63], [1.27, 2.76, 29.81], [2.34, 6.7, 28.57], [0.02, 4.05, 29.12], [3.9, 3.45, 27.67], [1.06, 4.93, 27.73], [1.49, 12.89, 46.49], [3.64, 0.09, 46.49], [0.02, 14.16, 45.42], [2.56, 1.37, 45.64], [1.26, 0.46, 44.53], [3.87, 12.5, 44.54], [3.9, 15.05, 43.65], [1.23, 13.26, 43.65], [0.02, 1.37, 42.71], [2.56, 14.16, 42.63], [3.5, 12.83, 41.64], [1.62, 0.16, 41.64], [4.16, 0.13, 40.91], [0.96, 12.85, 40.91], [2.56, 1.37, 39.86], [0.02, 14.16, 39.88], [3.8, 13.23, 38.83], [1.33, 15.09, 38.83], [1.33, 12.53, 38.1], [3.8, 0.44, 38.11], [2.56, 14.16, 37.07], [0.02, 1.37, 37.06], [0.96, 0.07, 36.02], [4.16, 12.91, 36.02], [1.62, 12.91, 35.31], [3.5, 0.07, 35.32], [0.02, 14.16, 34.27], [2.56, 1.37, 34.28], [1.26, 0.44, 33.23], [3.87, 12.53, 33.24], [3.89, 15.04, 32.42], [1.32, 13.28, 32.44], [0.06, 1.36, 31.46], [2.56, 14.19, 31.27], [3.71, 13.03, 30.22], [1.77, 0.34, 30.41], [4.25, 0.3, 29.65], [1.18, 13.04, 29.59], [2.63, 1.49, 28.4], [4.9, 14.09, 28.63], [4.21, 12.5, 27.53], [1.13, 15.24, 27.65], [1.49, 7.77, 46.49], [3.64, 10.32, 46.49], [0.02, 9.04, 45.42], [2.56, 11.6, 45.64], [1.26, 10.68, 44.53], [3.87, 7.39, 44.54], [3.9, 9.93, 43.65], [1.23, 8.14, 43.65], [0.02, 11.6, 42.71], [2.56, 9.05, 42.63], [3.5, 7.71, 41.64], [1.62, 10.38, 41.64], [4.16, 10.36, 40.91], [0.96, 7.74, 40.91], [2.56, 11.6, 39.86], [0.02, 9.05, 39.88], [3.8, 8.11, 38.83], [1.33, 9.97, 38.83], [1.33, 7.42, 38.1], [3.8, 10.67, 38.11], [2.56, 9.04, 37.07], [0.02, 11.6, 37.06], [0.96, 10.3, 36.02], [4.16, 7.8, 36.02], [1.62, 7.8, 35.31], [3.5, 10.3, 35.32], [0.02, 9.05, 34.27], [2.56, 11.6, 34.28], [1.26, 10.67, 33.23], [3.87, 7.41, 33.24], [3.99, 9.96, 32.44], [1.32, 8.06, 32.68], [0.08, 11.7, 31.46], [2.48, 9.07, 31.59], [3.63, 7.92, 30.51], [2.01, 10.7, 30.72], [4.72, 10.66, 29.51], [1.09, 8.01, 30.11], [2.63, 11.39, 28.71], [4.77, 8.83, 29.0], [2.99, 9.06, 28.31], [0.65, 7.91, 27.57]], "largest_force_eV_per_A": 0.06}, "notes_on_the_results": {"warnings": ["The joined cell has rearranged, moving an atom of F in CaZnF₄ by 2.2 Å, and another search could end elsewhere.", "The calculated cell of InF₃ differs in shape from its measured one by over 5%, so the fit and the strains may not be the real crystal's."]}, "run_times": ["structure search with the learned potential PET-MAD and D3 (238 atoms): 1,252 s on 16 vCPUs (AMD EPYC).", "r²SCAN+rVV10 potentials and edges of a bulk crystal in our DFT code, 2 runs (8 to 12 atoms): 9 to 10 s each on 16 vCPUs (AMD EPYC).", "HSE06 band edges of a bulk crystal in our DFT code, 2 runs (8 to 12 atoms): 8 to 11 s each on 16 vCPUs (AMD EPYC, Intel Xeon).", "r²SCAN+rVV10 relaxation of a slab in our DFT code, 3 runs (112 to 238 atoms): 105 to 1,402 s each on 16 vCPUs (AMD EPYC).", "r²SCAN+rVV10 single point of a slab in our DFT code, 3 runs (112 to 238 atoms): 61 to 350 s each on 16 vCPUs (AMD EPYC, Intel Xeon)."]}